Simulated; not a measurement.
{"formula": "Rb3AgI2", "space_group": "I4/mmm", "property": "Bader charges", "method": {"name": "r²SCAN+rVV10, with Bader's analysis of the density", "program": "our DFT code", "known_error": "In our tests on over 100 crystals, our DFT code's and VASP's mean charges of an element differed by 0.01 e in the median, and by about 0.3 e at most, in perchlorates, where our DFT code's match a calculation with all the electrons."}, "notes": ["A Bader charge is not an oxidation state: in a salt it's usually smaller, and in an alloy it also counts how the atoms share the space.", "Our own script averages the atoms' charges, and gives any maximum of the density on a bond between two like atoms of a non-metal or metalloid to those atoms.", "The values leave out spin–orbit coupling.", "The remaining notes are on the crystal's structure and ground state.", "r²SCAN+rVV10 puts Cu's and Ag's filled d levels too high, so such a compound's gap is typically 1 to 2 eV too narrow, and can close."], "values": {"mean_charges_e": {"Rb": 0.8, "Ag": -0.74, "I": -0.83}, "mean_basin_volumes_Å3": {"Rb": 31.7, "Ag": 60.4, "I": 64.6}}, "structure": {"cell": {"a": 5.137, "c": 21.775}, "sites": [["Rb", "2a", 0, 0, 0], ["Rb", "4e", 0, 0, 0.3349], ["Ag", "2b", 0, 0, 0.5], ["I", "4e", 0, 0, 0.1671]], "relaxed_in": "r²SCAN+rVV10", "starting_structure": "a calculated one from the Alexandria database"}, "ground_state": {"method": "r²SCAN+rVV10", "program": "our DFT code", "energy_above_hull_meV_per_atom": 102, "magnetic_order": "none"}, "run_times": {"this_property": ["Our DFT code, r²SCAN+rVV10 single point with Bader charges (6 atoms, 128 k-points): 36 s on 4 vCPUs (Intel Xeon)."]}}